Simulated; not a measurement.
{"what": "The passage of one Ir atom through monolayer 1T-HfS₂ with one S vacancy in the upper face.", "series": ["Metals through monolayer 1T-HfS₂ with one S vacancy in the upper face (the metal changes)", "Ir through openings in monolayer 1T-HfS₂ (the opening changes)", "Ir through sheets with one chalcogen vacancy in the upper face (the sheet changes)"], "method": "Plane-wave PAW DFT in our DFT code, with a smooth cutoff about 570 eV, Gaussian smearing of 0.01 eV, a dipole correction and a search for lower electronic states at each minimum and top. Structures, and every value that names no other method, are from r²SCAN+rVV10 on Γ alone, at its own lattice constant. The values of HSE06+rVV10, rev-vdW-DF2, RPBE are single points at those structures, and not their own minima or saddles. HSE06's rVV10 has our DFT code's own fitted damping. RPBE has no dispersion. Each value under energies includes the change that r²SCAN+rVV10 gave on a Γ-centred 3×3 k-mesh. The periodic cell is neutral, with one guest, and the sheet free-standing, with no substrate, metal film or field. Energies are static, with no zero-point or thermal terms, and with collinear spin and no spin–orbit coupling.", "search": "The learned potential PET-MAD-S 1.6 proposed the structures: it dropped the atom on up to ten spots of each face (or of one, where they're alike) and put it at 16 random places in the sheet, all within 2.7 Å of the defect's middle, and relaxed 15 ways through, of which 1 had its minima relaxed in DFT. The minima and tops given here were then relaxed in r²SCAN+rVV10, with every atom free and the cell fixed, the tops by a climbing elastic band. The atom was also dropped into the widest channel, and straight over the potential's best landing, in r²SCAN+rVV10 itself. The path is the lowest over all those hops, which may be joined through copies by symmetry. Hops that looked far lower than the highest weren't climbed. No path was tried on which the atom stays behind in place of one of the sheet's, so a lower route may exist.", "lab_check": "The barriers are unchecked, as we found no measured one for a metal's passage through a known opening. Against related measurements, mostly on supported sheets or bulk crystals, r²SCAN+rVV10 missed two of our marks. Taking a top under the free atom's energy plus 0.3 eV as passable, it gave 4 of 5 reported outcomes (3 of them inferred with DFT's help), but not the only one that was blocked, Au at bilayer silica. For K on graphene it gave a binding 46% (0.46 eV) stronger, and a height just over 7% lower, than those on graphite, against marks of 25% and 7%. It met our marks on 6 bond lengths in graphene's holes (1.2% off on average; 4 are EXAFS fits of N-doped carbon powders) and on adatoms' sites and magnetism (5 of 6 right, but not Co's site).", "known_errors": "The search can miss a lower path or minimum. A second one, with other random starts and twice the effort, moved 5 of 58 random cases' barriers by over 0.1 eV: one down by 0.4 eV (53%), and four up by 8 to 14%. Another learned potential led DFT to a barrier over 0.1 eV lower in 2 of 27 (by 4 to 5%), and to such a deeper minimum in 1 of 28 (by 7% of its binding). Cells about twice as large moved 10 barriers by 0.05 eV on average (1.5% of their mean, but 45% of the smallest), and their binding energies by up to 7%, though the cases that depend most on the k-mesh weren't among them. In 4 cases VASP, on the same structures, differed by up to 0.02 eV in the barrier (at most 8%) and up to 0.13 eV in the binding energy (29% of that one).", "definitions": "A minimum counts if the guest has pulled none of the sheet's atoms from its place and lies within 3.5 Å of the defect's axis, or else only where no other was found. A landing is the lowest such one that an atom dropped from that side relaxed into, which can lie within the sheet, or at which the proposed paths stopped at over 1.9 Å from the middle on that side, if the way from there has the same top. A barrier is the path's top over that landing, so it leaves out the energy to get away again afterwards. The binding energy is the free atom's and the empty sheet's, less that of the deepest minimum that counts, which needn't lie on the path. A height is over the sheet's middle plane, as that lies about the atom. The solid metal is fcc Ir.", "empty_sheet": {"cell": "Hf16S31", "unstrained_lattice_constant_A": 3.633, "faces_are_alike": false, "widest_straight_channel_radius_to_the_nuclei_A": 2.03, "cell_moment_muB": {"r²SCAN+rVV10": 0.0, "HSE06+rVV10": 0.0, "rev-vdW-DF2": 0.0, "RPBE": 0.0}, "highest_filled_and_lowest_empty_level_from_the_upper_vacuum_eV": {"r²SCAN+rVV10": [-5.13, -4.97], "HSE06+rVV10": [-5.17, -4.81]}, "about": "This is the lowest form that was found from starts near the plain cut. One whose atoms have hopped to other sites could be lower.", "largest_move_as_the_opening_relaxed_A": 0.41}, "free_atom_moment_muB": {"r²SCAN+rVV10": 3.0, "HSE06+rVV10": 3.0, "rev-vdW-DF2": 3.0, "RPBE": 3.0}, "energies": {"barrier_from_above_eV": {"r²SCAN+rVV10": 1.73, "HSE06+rVV10": 1.72, "rev-vdW-DF2": 1.67, "RPBE": 1.9}, "barrier_from_below_eV": {"r²SCAN+rVV10": 1.56, "HSE06+rVV10": 1.69, "rev-vdW-DF2": 1.63, "RPBE": 1.84}, "binding_energy_eV": {"r²SCAN+rVV10": 6.64, "HSE06+rVV10": 6.49, "rev-vdW-DF2": 6.59, "RPBE": 5.5}, "top_over_the_free_atom_eV": {"r²SCAN+rVV10": -4.91, "HSE06+rVV10": -4.77, "rev-vdW-DF2": -4.92, "RPBE": -3.6}, "deepest_minimum_over_the_solid_metal_eV": {"r²SCAN+rVV10": 0.94}, "top_over_the_solid_metal_eV": {"r²SCAN+rVV10": 2.67}, "deepest_minimum_over_an_adatom_on_the_perfect_sheet_eV": {"r²SCAN+rVV10": -1.78, "HSE06+rVV10": -1.71, "rev-vdW-DF2": -1.36, "RPBE": -1.36}, "top_over_an_adatom_on_the_perfect_sheet_eV": {"r²SCAN+rVV10": -0.05, "HSE06+rVV10": 0.01, "rev-vdW-DF2": 0.32, "RPBE": 0.53}}, "agreement": {"barrier_from_above": "The 4 functionals span 0.23 eV (13% of r²SCAN+rVV10's value), and agree on the sign.", "binding_energy": "The 4 functionals span 1.14 eV (17% of r²SCAN+rVV10's value), and agree on the sign.", "top_over_the_free_atom": "The 4 functionals span 1.32 eV (27% of r²SCAN+rVV10's value), and agree on the sign."}, "rates": {"about": "log₁₀ of the passages a second of an atom at the upper landing, by Arrhenius's law with an assumed, and not calculated, attempt frequency of 10¹³ per second. It leaves out getting away on the far side, and the atom's leaving by easier ways.", "at_100_C": {"r²SCAN+rVV10": -10.4, "HSE06+rVV10": -10.2, "rev-vdW-DF2": -9.6, "RPBE": -12.7, "spread_in_decades": 3.1}, "at_400_C": {"r²SCAN+rVV10": 0.0, "HSE06+rVV10": 0.1, "rev-vdW-DF2": 0.5, "RPBE": -1.2, "spread_in_decades": 1.7}}, "landing_from_above": {"height_A": 1.61, "nearest_neighbours_A": {"Hf": [2.53, 2.69, 2.69]}, "guest_hirshfeld_moment_muB": 0.8, "guest_bader_charge_e": -0.85, "largest_move_of_a_sheet_atom_A": 0.45, "cell_moment_muB": {"r²SCAN+rVV10": 1.0, "HSE06+rVV10": 1.0, "rev-vdW-DF2": 1.0, "RPBE": 1.0}, "highest_filled_and_lowest_empty_level_from_the_upper_vacuum_eV": {"r²SCAN+rVV10": [-6.6, -6.17], "HSE06+rVV10": [-6.95, -5.73]}}, "landing_from_below": {"height_A": -1.33, "nearest_neighbours_A": {"S": [2.31, 2.31, 2.31], "Hf": [2.64, 2.64, 2.64]}, "guest_hirshfeld_moment_muB": 0.01, "guest_bader_charge_e": -0.59, "largest_move_of_a_sheet_atom_A": 0.36, "cell_moment_muB": {"r²SCAN+rVV10": 1.0, "HSE06+rVV10": 1.0, "rev-vdW-DF2": 1.0, "RPBE": 1.0}, "about_the_moments": "On the finer k-mesh r²SCAN+rVV10 gives the cell 0.56 μB, so these moments, and the splitting of any levels, come partly from the coarser one.", "highest_filled_and_lowest_empty_level_from_the_upper_vacuum_eV": {"r²SCAN+rVV10": [-5.28, -5.14], "HSE06+rVV10": [-5.3, -4.99]}}, "top_of_the_path": {"height_A": 0.17, "nearest_neighbours_A": {"S": [2.43], "Hf": [2.45, 2.46, 2.51]}, "guest_hirshfeld_moment_muB": 0.54, "guest_bader_charge_e": -0.83, "largest_move_of_a_sheet_atom_A": 0.54, "cell_moment_muB": {"r²SCAN+rVV10": 1.0, "HSE06+rVV10": 1.0, "rev-vdW-DF2": 1.0, "RPBE": 1.0}, "highest_filled_and_lowest_empty_level_from_the_upper_vacuum_eV": {"r²SCAN+rVV10": [-5.91, -5.13], "HSE06+rVV10": [-6.02, -4.99]}, "energy_of_bending_the_sheet_alone_eV": 1.64}, "path": {"about": "From above to below, in r²SCAN+rVV10, without the finer mesh. Energies count from the landing from above, and the images' include the smearing's entropy.", "steps": [{"minimum_eV": 0.0, "height_A": 1.61, "nearest_neighbours_A": {"Hf": [2.53, 2.69, 2.69]}}, {"hop": "climbed", "top_eV": 0.04, "images_height_A": [1.61, 1.6, 1.59, 1.57, 1.58], "images_eV": [0.0, -0.03, 0.04, -0.1, -0.11], "images_cell_moment_muB": [1.0, 1.0, 1.0, 1.0, 1.0]}, {"minimum_eV": -0.1, "height_A": 1.58, "nearest_neighbours_A": {"Hf": [2.52, 2.52, 2.52]}}, {"hop": "climbed", "top_eV": 1.82, "images_height_A": [1.58, 1.34, 1.11, 0.17, -0.89, -1.33, -1.22, -1.07], "images_eV": [-0.11, 0.04, 0.52, 1.82, 0.64, 0.11, 0.33, 0.33], "images_cell_moment_muB": [1.0, 1.0, 1.0, 1.0, 1.0, 1.0, 1.0, 1.0], "its_dips_relaxed": [{"minimum_eV": 0.11, "height_A": -1.33, "nearest_neighbours_A": {"S": [2.31, 2.31, 2.31], "Hf": [2.64, 2.64, 2.64]}}]}, {"minimum_eV": 0.33, "height_A": -1.07, "nearest_neighbours_A": {"S": [2.3, 2.3], "Hf": [2.4, 2.82, 2.82]}}, {"hop": "climbed", "top_eV": 0.33, "images_height_A": [-1.07, -1.18, -1.22, -1.28, -1.33], "images_eV": [0.33, 0.31, 0.33, 0.22, 0.11], "images_cell_moment_muB": [1.0, 1.0, 1.0, 1.0, 1.0]}, {"minimum_eV": 0.11, "height_A": -1.33, "nearest_neighbours_A": {"S": [2.31, 2.31, 2.31], "Hf": [2.64, 2.64, 2.64]}}], "crosses_this_far_from_the_axis_A": 0.1}, "structures": {"about": "Cartesian positions in Å, from r²SCAN+rVV10, of the guest and of 24 of the sheet's atoms about its way.", "cell": [[14.533, 0.0, 0.0], [-7.267, 12.586, 0.0], [0.0, 0.0, 17.0]], "empty": ["Hf -2.09 1.21 -0.27", "S -1.76 -1.01 -1.39", "S -1.82 3.06 1.38", "S -3.79 2.19 -1.58", "Hf 0.00 -2.41 -0.27", "S 1.74 -3.10 1.38", "S 0.00 -4.37 -1.58", "Hf 2.09 1.21 -0.27", "S 3.56 0.04 1.38", "S 1.76 -1.01 -1.39", "Hf 0.00 4.20 0.01", "S 1.82 3.06 1.38", "S 0.00 2.03 -1.39", "S -1.83 5.25 -1.41", "Hf 3.64 -2.10 0.01", "S 3.63 -4.21 -1.41", "S 5.46 -1.04 -1.41", "S 3.79 2.19 -1.58", "S 1.83 5.25 -1.41", "S -3.56 0.04 1.38", "S -5.46 -1.04 -1.41", "Hf -3.64 -2.10 0.01", "S -1.74 -3.10 1.38", "S -3.63 -4.21 -1.41"], "landing_from_above": ["Ir -0.02 0.02 1.50", "Hf -1.75 1.01 -0.06", "S -1.87 -1.06 -1.57", "S -1.81 3.12 1.42", "S -3.68 2.12 -1.44", "Hf 0.02 -2.06 -0.21", "S 1.79 -3.09 1.37", "S -0.02 -4.27 -1.44", "Hf 1.79 1.02 -0.22", "S 3.57 -0.01 1.37", "S 1.87 -1.08 -1.59", "Hf -0.03 4.18 -0.03", "S 1.72 2.98 1.42", "S -0.02 2.15 -1.57", "S -1.84 5.25 -1.44", "Hf 3.65 -2.11 -0.03", "S 3.64 -4.22 -1.44", "S 5.48 -1.04 -1.44", "S 3.69 2.15 -1.45", "S 1.85 5.24 -1.37", "S -3.61 0.01 1.42", "S -5.46 -1.03 -1.44", "Hf -3.63 -2.07 -0.03", "S -1.72 -2.98 1.42", "S -3.61 -4.22 -1.37"], "landing_from_below": ["Ir 0.00 0.00 -1.48", "Hf -2.03 1.17 -0.26", "S -2.00 -1.15 -1.62", "S -1.81 3.04 1.38", "S -3.78 2.18 -1.56", "Hf 0.00 -2.34 -0.26", "S 1.73 -3.09 1.38", "S 0.00 -4.36 -1.56", "Hf 2.03 1.17 -0.26", "S 3.54 0.04 1.38", "S 2.00 -1.16 -1.62", "Hf 0.00 4.17 -0.02", "S 1.81 3.05 1.38", "S 0.00 2.31 -1.62", "S -1.85 5.29 -1.38", "Hf 3.61 -2.09 -0.02", "S 3.66 -4.25 -1.38", "S 5.51 -1.04 -1.38", "S 3.78 2.18 -1.56", "S 1.85 5.29 -1.38", "S -3.54 0.04 1.38", "S -5.51 -1.04 -1.38", "Hf -3.61 -2.09 -0.03", "S -1.73 -3.09 1.38", "S -3.66 -4.25 -1.38"], "top_of_the_path": ["Ir -0.05 -0.02 0.19", "Hf -2.16 1.23 0.27", "S -1.77 -1.02 -1.22", "S -1.83 3.30 1.53", "S -3.71 2.13 -1.43", "Hf -0.01 -2.48 0.26", "S 1.94 -3.24 1.52", "S -0.01 -4.28 -1.43", "Hf 2.04 1.18 -0.52", "S 3.58 0.11 1.25", "S 1.82 -1.19 -1.47", "Hf 0.02 4.16 -0.05", "S 1.89 3.04 1.25", "S -0.11 2.17 -1.47", "S -1.83 5.27 -1.44", "Hf 3.62 -2.06 -0.05", "S 3.65 -4.22 -1.44", "S 5.49 -1.07 -1.47", "S 3.89 2.24 -1.72", "S 1.82 5.29 -1.47", "S -3.79 0.00 1.61", "S -5.40 -1.06 -1.37", "Hf -3.60 -2.08 0.10", "S -1.89 -3.28 1.60", "S -3.62 -4.15 -1.37"]}, "run_times": ["relaxation with r²SCAN+rVV10 in our DFT code (3 atoms): 8 s on 8 vCPUs (AMD EPYC).", "starting structures, relaxed by the learned potential PET-MAD-S 1.6 (47 atoms): 39 s on 4 vCPUs (AMD EPYC).", "r²SCAN+rVV10 relaxations in our DFT code, with searches for lower electronic states, 27 runs (47 to 48 atoms): 51 to 703 s each on 16 vCPUs (AMD EPYC, Intel Xeon, Intel Xeon 6975P-C).", "a search for resting places and paths, by the learned potential PET-MAD-S 1.6 (48 atoms): 522 s on 8 vCPUs (AMD EPYC).", "r²SCAN+rVV10 climbing elastic band in our DFT code, with a search for lower electronic states at its top, 3 runs (48 atoms): 739 to 1,360 s each on 16 vCPUs (AMD EPYC).", "single points in our DFT code, with searches for lower electronic states, by r²SCAN+rVV10, rev-vdW-DF2, RPBE, 6 runs (1 to 48 atoms): 139 to 753 s each on 16 vCPUs (AMD EPYC).", "HSE06+rVV10 single point in our DFT code, started from r²SCAN+rVV10's, with searches for lower electronic states, 2 runs (48 atoms): 25 to 33 s each on one H100.", "HSE06+rVV10 single point in our DFT code, started from r²SCAN+rVV10's, with searches for lower electronic states, 4 runs (1 to 48 atoms): 32 to 45 s each on one H200.", "single points in our DFT code, with searches for lower electronic states, by r²SCAN+rVV10 (47 atoms): 813 s on 16 vCPUs (AMD EPYC).", "r²SCAN+rVV10 relaxation of the solid metal in our DFT code (1 atoms): 9 s on 8 vCPUs (AMD EPYC)."]}